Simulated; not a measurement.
{"formula": "CaB6", "space_group": "Pm-3m", "property": "the elastic constants, and the bulk, shear and Young's moduli", "method": {"name": "small strains, starting from the crystal as relaxed in vdW-DF2", "program": "VASP 6.6.1", "run_in": "vdW-DF2", "as_run": ["VASP strained the relaxed crystal, in vdW-DF2."], "in_general": "The cell is strained slightly along each independent direction, its atoms are relaxed, and the elastic constants are read from the stresses, in the ground state's own method and magnetic order. The moduli are Hill's means for a dense polycrystal at 0 K. They say how a perfect crystal gives at first, and nothing of when it yields or breaks. Our DFT code, VASP or ABINIT gives the forces and stresses, and our own scripts fit the constants to them. Outside our DFT code they also relax the atoms, and they correct VASP's stress for its cutoff."}, "notes": ["VASP strained the relaxed crystal, in vdW-DF2."], "caution": "Some of these results are doubtful; see the notes after them.", "values": {"bulk_modulus_in_GPa": 147, "shear_modulus_in_GPa": 86, "Young's_modulus_in_GPa": 216}, "structure": {"cell": {"a": 4.158}, "sites": [["Ca", "1a", 0, 0, 0], ["B", "6f", 0.2017, 0.5, 0.5]], "relaxed_in": "vdW-DF2", "starting_structure": "a measured one from the Crystallography Open Database"}, "notes_on_the_results": {"notes": ["Elastic constants in GPa (atoms relaxed under strains of about 2%): C₁₁ = 420, C₁₂ = 10.6, C₄₄ = 43.7.", "A polycrystal, by Hill's mean: bulk modulus 147 GPa, shear modulus 85.9 GPa, Young's modulus 216 GPa, Poisson's ratio 0.26. The crystal is so anisotropic that the mean is only a rough guide, since Reuss's and Voigt's bounds put the shear modulus between 63.8 and 108 GPa."]}, "run_times": {"this_calculation": ["The learned potential PET-OMat, finite-difference Hessian to precondition DFT's relaxation, 2 runs (7 atoms): 13 to 16 s each on 4 vCPUs (Intel Xeon).", "VASP, vdW-DF2 relaxation in a fixed cell for the elastic constants, 2 runs (7 atoms, 16×16×16 k-mesh, 3 steps): 3.5 to 3.9 min each on 16 vCPUs (AMD EPYC).", "Together these used 2.0 vCPU-hours."]}}